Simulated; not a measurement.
{"formula": "TiNb2O7", "space_group": "Cm", "property": "electronic permittivity and Born charges", "method": {"name": "HSE06 perturbation theory, with the ions held, on the structure from r²SCAN", "program": "dft", "known_error": "In our tests of HSE06 on 19 crystals without moments, the electronic permittivity was typically 2% from the measured one, and at worst 35% too low."}, "notes": ["The indices and the reflectance, at normal incidence, hold well below the gap and above the vibrations, and the polarisability is by Clausius and Mossotti's relation. A single permittivity is a mean over directions, and the single index and the reflectance follow from the mean electronic permittivity. The principal indices are listed lowest first, and the birefringence is their spread.", "Tensors have x along a and y in the plane of a and b, and a Born tensor is that of the atom at its site's listed position, with a row for each direction of the field. An element's sites are numbered in the structure's order.", "The remaining notes are on the crystal's structure and ground state.", "The gap in r²SCAN is typically 20 to 30% too narrow, by our tests."], "caution": "Some of these results are doubtful; see the notes after them.", "structure": {"cell": {"a": 20.539, "b": 3.77, "c": 12.015, "beta": 120.13}, "sites": [["Ti", "2a", 0, 0, 0], ["Ti", "2a", 0.0789, 0, 0.6451], ["Ti", "2a", 0.2908, 0, 0.3643], ["Nb", "2a", 0.11, 0, 0.3649], ["Nb", "2a", 0.1818, 0, 0.0055], ["Nb", "2a", 0.7069, 0, 0.6413], ["Nb", "2a", 0.8213, 0, 0.0083], ["Nb", "2a", 0.892, 0, 0.6343], ["Nb", "2a", 0.9248, 0, 0.3746], ["O", "2a", 0.0259, 0, 0.4222], ["O", "2a", 0.048, 0, 0.1972], ["O", "2a", 0.0995, 0, 0.0188], ["O", "2a", 0.1261, 0, 0.815], ["O", "2a", 0.1736, 0, 0.6023], ["O", "2a", 0.2067, 0, 0.3805], ["O", "2a", 0.2504, 0, 0.1974], ["O", "2a", 0.2936, 0, 1.003], ["O", "2a", 0.3708, 0, 0.5817], ["O", "2a", 0.4037, 0, 0.3845], ["O", "2a", 0.4991, 0, -0.0004], ["O", "2a", 0.598, 0, 0.6291], ["O", "2a", 0.6261, 0, 0.4234], ["O", "2a", 0.7103, 0, 0.0074], ["O", "2a", 0.7526, 0, 0.8136], ["O", "2a", 0.7898, 0, 0.6196], ["O", "2a", 0.8264, 0, 0.4044], ["O", "2a", 0.8776, 0, 0.1976], ["O", "2a", 0.9014, 0, 0.9899], ["O", "2a", 0.9494, 0, 0.8037], ["O", "2a", 0.9754, 0, 0.5872]], "relaxed_in": "r²SCAN", "starting_structure": "a calculated one from the Materials Project"}, "values": {"electronic_permittivity": 4.71, "refractive_index": 2.17, "principal_refractive_indices": [2.138, 2.148, 2.222], "birefringence": 0.084, "reflectance_below_the_gap": 0.136, "electronic_polarisability_Å3_per_formula_unit": 17.7, "electronic_permittivity_tensor": [[4.58, 0, 0.02], [0, 4.94, 0], [0.02, 0, 4.6]], "born_charges_e": [{"site": "Ti1", "mean": 7.84, "tensor": [[6.99, 0, 0.83], [0, 10.5, 0], [-0.53, 0, 6.04]]}, {"site": "Ti2", "mean": 5.55, "tensor": [[4.83, 0, 0.74], [0, 5.86, 0], [0.97, 0, 5.97]]}, {"site": "Ti3", "mean": 5.4, "tensor": [[5.85, 0, -0.32], [0, 4.62, 0], [-0.55, 0, 5.71]]}, {"site": "Nb1", "mean": 6.43, "tensor": [[7.34, 0, 0.16], [0, 6.66, 0], [-0.03, 0, 5.3]]}, {"site": "Nb2", "mean": 7.19, "tensor": [[6.24, 0, -0.46], [0, 6.92, 0], [0.43, 0, 8.42]]}, {"site": "Nb3", "mean": 6.43, "tensor": [[6.76, 0, -0.44], [0, 6.14, 0], [-0.62, 0, 6.41]]}, {"site": "Nb4", "mean": 7.27, "tensor": [[6.33, 0, -0.39], [0, 7.21, 0], [0.25, 0, 8.28]]}, {"site": "Nb5", "mean": 6.85, "tensor": [[7.52, 0, -0.22], [0, 7.33, 0], [-0.35, 0, 5.7]]}, {"site": "Nb6", "mean": 6.89, "tensor": [[6.12, 0, 0.49], [0, 7.47, 0], [0.81, 0, 7.07]]}, {"site": "O1", "mean": -2.8, "tensor": [[-5.15, 0, -0.37], [0, -1.1, 0], [-0.77, 0, -2.16]]}, {"site": "O2", "mean": -2.19, "tensor": [[-1.11, 0, -0.63], [0, -0.89, 0], [-0.18, 0, -4.57]]}, {"site": "O3", "mean": -2.61, "tensor": [[-5.64, 0, -0.01], [0, -0.97, 0], [0.04, 0, -1.22]]}, {"site": "O4", "mean": -2.82, "tensor": [[-0.9, 0, 0.28], [0, -1.13, 0], [-0.01, 0, -6.44]]}, {"site": "O5", "mean": -2.85, "tensor": [[-2.0, 0, -0.03], [0, -4.73, 0], [0.02, 0, -1.83]]}, {"site": "O6", "mean": -2.76, "tensor": [[-6.26, 0, -0.04], [0, -1.11, 0], [0.57, 0, -0.92]]}, {"site": "O7", "mean": -2.76, "tensor": [[-1.07, 0, 0.24], [0, -1.05, 0], [-0.02, 0, -6.15]]}, {"site": "O8", "mean": -3.09, "tensor": [[-2.19, 0, -0.01], [0, -5.64, 0], [-0.11, 0, -1.45]]}, {"site": "O9", "mean": -3.09, "tensor": [[-1.46, 0, -0.01], [0, -5.74, 0], [-0.08, 0, -2.08]]}, {"site": "O10", "mean": -3.05, "tensor": [[-2.14, 0, 0.02], [0, -5.84, 0], [-0.05, 0, -1.16]]}, {"site": "O11", "mean": -3.87, "tensor": [[-1.47, 0, -0.16], [0, -8.7, 0], [0.11, 0, -1.43]]}, {"site": "O12", "mean": -2.96, "tensor": [[-2.76, 0, -0.03], [0, -4.92, 0], [0.05, 0, -1.21]]}, {"site": "O13", "mean": -2.97, "tensor": [[-1.36, 0, 0.1], [0, -5.18, 0], [-0.05, 0, -2.36]]}, {"site": "O14", "mean": -3.06, "tensor": [[-2.34, 0, 0.03], [0, -5.39, 0], [-0.1, 0, -1.44]]}, {"site": "O15", "mean": -2.64, "tensor": [[-0.96, 0, 0.1], [0, -1.04, 0], [-0.03, 0, -5.92]]}, {"site": "O16", "mean": -2.75, "tensor": [[-6.14, 0, 0.19], [0, -1.17, 0], [0.71, 0, -0.95]]}, {"site": "O17", "mean": -2.82, "tensor": [[-2.53, 0, 0], [0, -3.86, 0], [-0.03, 0, -2.06]]}, {"site": "O18", "mean": -2.91, "tensor": [[-0.87, 0, 0.25], [0, -1.19, 0], [0.03, 0, -6.67]]}, {"site": "O19", "mean": -2.6, "tensor": [[-5.55, 0, 0.21], [0, -0.97, 0], [0.25, 0, -1.27]]}, {"site": "O20", "mean": -2.29, "tensor": [[-1.08, 0, -0.41], [0, -0.92, 0], [-0.08, 0, -4.88]]}, {"site": "O21", "mean": -2.97, "tensor": [[-5.01, 0, -0.1], [0, -1.17, 0], [-0.63, 0, -2.74]]}]}, "measured": ["Measured on TiNb2O7 (alloy, C2/m): refractive index 2.37 (at 589 nm, spectroscopic ellipsometry)."], "ground_state": {"method": "r²SCAN", "program": "dft", "energy_above_hull_meV_per_atom": 24, "magnetic_order": "none"}, "notes_on_the_results": {"notes": ["Those differ slightly, which adds to the error of any difference between the runs, and can by itself fail a check.", "The field's k-mesh was a little too coarse. So HSE06's response is corrected by two thirds of the change that r²SCAN shows from that mesh to a converged one, since HSE06's electronic permittivity changed by about that share in our tests. Uncorrected, the mean electronic permittivity is 4.68.", "The structure's stability wasn't tested in HSE06. In r²SCAN a vibration at Γ is imaginary, at 396i cm⁻¹.", "The remaining notes are on the crystal's structure and ground state.", "Another structure of this formula, one from the Materials Project in space group P1, lies 19 meV per atom below the crystal."]}, "run_times": {"this_property": ["HSE06 single point (30 atoms, 15 k-points): 40 s on 16 vCPUs (AMD EPYC).", "HSE06 DFPT permittivity and Born charges with their ground state (30 atoms, 15 k-points): 16 min on 32 vCPUs (AMD EPYC).", "r²SCAN DFPT permittivity and Born charges with their ground state (30 atoms, 15 k-points): 2.1 min on 16 vCPUs (AMD EPYC).", "r²SCAN DFPT permittivity and Born charges with their ground state (30 atoms, 48 k-points, further k-points of its own for the field's response): 53 s on 16 vCPUs (AMD EPYC).", "Together these used 9.4 vCPU-hours."]}}